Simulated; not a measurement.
{"formula": "MoSe2", "space_group": "P6_3/mmc", "property": "a dopant's or impurity's charge states, levels and formation energy", "of": {"defect": "Hf on Mo's site"}, "series": ["Guests on Mo's site in MoSe2 (P6_3/mmc)", "Hf on Mo's site in different crystals"], "results": {"r²SCAN+rVV10": {"method": {"name": "r²SCAN+rVV10 supercell at one k-point, searched from several starting structures in PBEsol, corrected for its size, and set against HSE06's band edges, with the energies of the states that are stable or nearly so from a larger supercell of 114 atoms at four k-points", "program": "VASP 6.6.1 for the supercells and the alignment of the band edges, and our DFT code for the host's permittivities, gap in HSE06 and competing phases, with our own scripts for the search, the relaxations and the size correction", "known_error": "As it's run here, against 33 measured levels of 4d and 5d metals on a site (21 in Si or Ge), this method was 0.18 eV off on average, or 14% of the gap (35% at worst), and mostly too high, where guessing mid-gap is 26% off. Any that it didn't find in the gap (5) count as at its edge. That passed our mark. The tests of the method as it's run here weren't blind: the calculation, and our rules for which values count, were refined after results on those cases had been seen, though nothing was fitted to them. Formation energies were checked only for 8 interstitial 3d metals in Si, and were 0.43 eV (16%) from measured ones on average, and mostly too low.", "formation_energies": "They are VASP's, all raised by 0.04 eV, which is our DFT code's difference from it on single points at a charge of −2, each with its own elements. That is because VASP's PAW files here are lighter."}, "values": {"host_band_gap_in_HSE06_eV": 1.39, "stable_charges": [0, -1, -2], "transition_levels": [{"charges": "0/-1", "above_valence_band_eV": 0.29, "below_conduction_band_eV": 1.1}, {"charges": "-1/-2", "above_valence_band_eV": 0.62, "below_conduction_band_eV": 0.77}], "formation_energy_with_fermi_level_at_valence_band_top_eV": {"+1": 2.05, "0": 1.62, "-1": 1.92, "-2": 2.54}, "formation_energy_with_fermi_level_in_mid_gap_eV": 1.14, "growth_for_these_energies": {"favours_the_defect": "most", "chemical_potentials_from_elements_at_0_K_eV": {"Hf": -2.36, "Mo": 0.0}, "in_equilibrium_with": ["solid HfSe₂ from the Materials Project"]}, "unpaired_electrons": {"0": null, "-1": 1, "-2": 0}, "capture_of_a_carrier": {"check_of_the_relaxation_energy": {"method": "r²SCAN+rVV10 in VASP, on its own structures, corrected for each cell's size", "in_the_first_supercell_at_one_k_point_eV": 0.02, "in_114_atoms_with_four_k_points_eV": 0.01}, "charge_before": -1, "captures": "electron", "zero_phonon_line_eV": 0.77, "relaxation_energy_eV": 0.02, "mean_phonon_energy_meV": null, "huang_rhys_factor": null, "classical_barrier_to_nonradiative_capture_eV": null, "emission_peak_if_radiative_eV": 0.75, "emission_width_at_300_K_eV": 0.08}}, "bader_charges": {"method": "Bader's partition of r²SCAN+rVV10's density in our DFT code, on VASP's structures and spins, in units of e. They are usually much smaller than formal charges.", "by_the_cell's_charge": {"0": {"guest": 1.84, "atom_that_it_replaces": 1.07, "nearest_neighbours": [{"element": "Se", "count": 6, "mean_charge": -0.68, "in_the_perfect_crystal": -0.53}]}, "−1": {"guest": 1.82, "atom_that_it_replaces": 1.07, "nearest_neighbours": [{"element": "Se", "count": 6, "mean_charge": -0.7, "in_the_perfect_crystal": -0.53}]}, "−2": {"guest": 1.79, "atom_that_it_replaces": 1.07, "nearest_neighbours": [{"element": "Se", "count": 6, "mean_charge": -0.73, "in_the_perfect_crystal": -0.53}]}}}, "second_code": {"method": "Our DFT code repeated the stable states in r²SCAN+rVV10 as single points on VASP's structures and spins, with its own PAW files and its own energies of the elements. It then searched each for a lower electronic state, with the spin free and the atoms held. The structures, the band edges, any change in a larger supercell and any hydrogen-like estimate are taken from the first calculation, so those aren't checked.", "levels_above_valence_band": {"(0/−1)": {"VASP_eV": 0.29, "dft_eV": 0.3, "difference_as_percent_of_the_gap": 0.1}, "(−1/−2)": {"VASP_eV": 0.62, "dft_eV": 0.62, "difference_as_percent_of_the_gap": 0.1}}, "formation_energy_from_the_elements_in_mid_gap": {"VASP_eV": -1.26, "dft_eV": -1.22, "difference_as_percent": 3.3}, "search_by_charge": {"0": "It found no state more than 0.05 eV lower.", "−1": "It found no state more than 0.05 eV lower.", "−2": "It found no state more than 0.05 eV lower."}}, "g0w0": {"method": "Our DFT code ran G₀W₀ from r²SCAN, without spin–orbit coupling, on the host's own cell, with a k-mesh of 5×5×2, and on the defect's closed shells, with the supercell's 54 sites and one k-point. A closed shell's quasiparticle gives the level with the atoms held, and our own code corrects that for the cell's size, taking its charge as a point. It also adds the change that treating the layers as dielectric slabs makes to r²SCAN+rVV10's level in that cell. VASP's energy of the relaxation that follows is added where an electron leaves, and subtracted where one arrives. A level that takes several electrons at once is the mean of its steps. These levels weren't converged in the cell's size or checked against measurements, and a d or f level can depend strongly on the functional from which G₀W₀ starts.", "host's_gap_eV": 1.3, "levels": {"(0/−1)": {"r²SCAN+rVV10's_level_as_percent_of_HSE06's_gap": 21, "G₀W₀'s_level_above_its_valence_band_eV": 0.24, "as_percent_of_its_gap": 18, "steps": [{"from_charge": 0, "to_charge": -1, "G₀W₀'s_level_with_the_atoms_held_eV": 0.21, "r²SCAN+rVV10's_relaxation_energy_eV": 0.01, "change_in_a_larger_supercell_eV": 0.04}]}, "(−1/−2)": {"r²SCAN+rVV10's_level_as_percent_of_HSE06's_gap": 45, "G₀W₀'s_level_above_its_valence_band_eV": 0.59, "as_percent_of_its_gap": 45, "steps": [{"from_charge": -2, "to_charge": -1, "G₀W₀'s_level_with_the_atoms_held_eV": 0.56, "r²SCAN+rVV10's_relaxation_energy_eV": 0.02, "change_in_a_larger_supercell_eV": 0.01}]}}}}, "HSE06": {"method": {"name": "HSE06 supercell at one k-point, with the atoms relaxed from where r²SCAN+rVV10 left them after a search in PBEsol, and corrected for its size, with r²SCAN+rVV10's changes of energy in a larger supercell of 114 atoms at four k-points", "program": "Our DFT code, after the semilocal runs in VASP 6.6.1, with our own scripts for the search, the relaxations and the size correction", "known_error": "As it's run here, against 33 measured levels of 4d and 5d metals on a site (21 in Si or Ge), this method was 0.12 eV off on average, or 10% of the gap (32% at worst), and mostly too high, where guessing mid-gap is 26% off. Any that it didn't find in the gap (6) count as at its edge. That passed our mark. The tests of the method as it's run here weren't blind: the calculation, and our rules for which values count, were refined after results on those cases had been seen, though nothing was fitted to them."}, "values": {"host_band_gap_eV": 1.41, "stable_charges": [0, -1, -2], "transition_levels": [{"charges": "0/-1", "above_valence_band_eV": 0.2, "below_conduction_band_eV": 1.21}, {"charges": "-1/-2", "above_valence_band_eV": 0.52, "below_conduction_band_eV": 0.89}], "capture_of_a_carrier": {"check_of_the_relaxation_energy": {"method": "r²SCAN+rVV10 in VASP, on its own structures, corrected for each cell's size", "in_the_first_supercell_at_one_k_point_eV": 0.02, "in_114_atoms_with_four_k_points_eV": 0.01}, "charge_before": -1, "captures": "electron", "zero_phonon_line_eV": 0.89, "relaxation_energy_eV": 0.04, "mean_phonon_energy_meV": null, "huang_rhys_factor": null, "classical_barrier_to_nonradiative_capture_eV": null, "emission_peak_if_radiative_eV": 0.85, "emission_width_at_300_K_eV": 0.11}}}, "DD-RSH-CAM": {"method": {"name": "DD-RSH-CAM supercell at one k-point, with the atoms relaxed from where r²SCAN+rVV10 left them after a search in PBEsol, and corrected for its size, with r²SCAN+rVV10's changes of energy in a larger supercell of 114 atoms at four k-points", "program": "Our DFT code, after the semilocal runs in VASP 6.6.1, with our own scripts for the search, the relaxations and the size correction", "known_error": "As it's run here, against 31 measured levels of 4d and 5d metals on a site (21 in Si or Ge), this method was 0.17 eV off on average, or 13% of the gap (32% at worst), and mostly too high, where guessing mid-gap is 25% off. Any that it didn't find in the gap (6) count as at its edge. That passed our mark. It gave no value for 2 more. The tests of the method as it's run here weren't blind: the calculation, and our rules for which values count, were refined after results on those cases had been seen, though nothing was fitted to them."}, "values": {"host_band_gap_eV": 1.38, "stable_charges": [0, -1, -2], "transition_levels": [{"charges": "0/-1", "above_valence_band_eV": 0.24, "below_conduction_band_eV": 1.15}, {"charges": "-1/-2", "above_valence_band_eV": 0.52, "below_conduction_band_eV": 0.86}], "capture_of_a_carrier": {"check_of_the_relaxation_energy": {"method": "r²SCAN+rVV10 in VASP, on its own structures, corrected for each cell's size", "in_the_first_supercell_at_one_k_point_eV": 0.02, "in_114_atoms_with_four_k_points_eV": 0.01}, "charge_before": -1, "captures": "electron", "zero_phonon_line_eV": 0.86, "relaxation_energy_eV": 0.02, "mean_phonon_energy_meV": null, "huang_rhys_factor": null, "classical_barrier_to_nonradiative_capture_eV": null, "emission_peak_if_radiative_eV": 0.84, "emission_width_at_300_K_eV": 0.07}}}}, "agreement": "The functionals r²SCAN+rVV10, HSE06 and DD-RSH-CAM agree that this defect can turn negative (an acceptor level), and that it is stable at a charge of 0, −1 and −2. A level counts here however deep it is, and needn't dope the crystal. Of the levels that can be compared, (−1/−2) differs most: r²SCAN+rVV10, HSE06 and DD-RSH-CAM put it 45%, 37% and 38% of the way up their gaps, and differ by 8% of the gap. These results aren't independent: the hybrids start from r²SCAN+rVV10's structures and spins, or from each other's, and try no other charge, and r²SCAN+rVV10 takes HSE06's band edges.", "formation_energy_from_the_elements_in_mid_gap": {"about": "The guest comes from its element at 0 K, and any atom that it replaces returns to its own, so no compound limits their chemical potentials. The Fermi level is in the middle of HSE06's gap, and each method has its own lowest charge there. The elements have r²SCAN's structures and magnetic orders in each method, but for weak moments and moves worth under 0.05 eV, and any change that r²SCAN found in a larger supercell is added in each. Unless it's noted otherwise, the r²SCAN and rev-vdW-DF2 values are VASP's, shifted by our DFT code's difference from it on single points in r²SCAN. The HSE06 value comes from the same code and supercells as its levels, with no dispersion forces. The rev-vdW-DF2 value comes from single points in VASP on r²SCAN's structures and spins, at each charge within 0.5 eV of the lowest in r²SCAN. HSE06's and rev-vdW-DF2's formation energies haven't been checked against measurements. HSE06's value rests on elemental Hf and Mo, and a hybrid is poorly suited to a metal with partly filled d bands.", "r²SCAN+rVV10": {"program": "VASP, shifted towards our DFT code", "charge": -2, "energy_eV": -1.22}, "HSE06": {"program": "our DFT code", "charge": -2, "energy_eV": -1.36, "by_charge_with_fermi_level_at_valence_band_top_eV": {"0": -0.67, "−1": -0.46, "−2": 0.06}}, "rev-vdW-DF2": {"program": "VASP, shifted towards our DFT code", "charge": -2, "energy_eV": -1.02}, "agreement": {"on_the_sign": "they agree", "spread_eV": 0.34, "spread_as_percent_of_the_mean_size": 28}}, "explaining_quantities": {"about": "These are for the first supercell, and the charges that came out stable, except those whose energy is only an estimate. Each functional relaxes from the last one's structure, and stops once it's predicted to gain under 8 meV more (16 in r²SCAN, after its first step), so distances may be a few hundredths of an Å off its own minimum, or still the last one's. One k-point can split bonds that should be equal, by as much as 6% for a soft centre in a narrow gap, and so a splitting of that size doesn't show a real distortion. A guest's move off its site may be false too. Orbitals are Kohn–Sham ones at the supercell's one k-point, which misses the band edges, and count from that functional's own valence-band top with no correction for the cell's charge, so they aren't transition levels. The nearest atoms needn't all be bonded.", "host_band_edges_on_r²SCAN+rVV10's_structure_with_the_mean_potentials_aligned": {"r²SCAN+rVV10": {"valence_band_top_eV": 0.0, "conduction_band_bottom_eV": 0.98}, "HSE06": {"valence_band_top_eV": -0.24, "conduction_band_bottom_eV": 1.15}}, "host_static_permittivity_in_r²SCAN_principal_values": [6.8, 16.4, 16.4], "r²SCAN+rVV10": {"moments_and_shares": "within VASP's atomic spheres", "nearest_atoms_of_the_replaced_atom_Å": {"Se": [2.52, 2.52, 2.53, 2.53, 2.53, 2.53]}, "by_charge": {"0": {"is_settled": false, "no_atom_moved_in_this_functional": true, "nearest_atoms_Å": {"Se": [2.59, 2.59, 2.62, 2.62, 2.62, 2.62]}, "guest_off_its_site_Å": 0.02, "largest_move_of_a_host_atom_Å": 0.09, "the_cell's_moment_μB": 0, "highest_filled_orbital": {"eV": -0.19, "percent_on_the_guest": 6}, "lowest_empty_orbital": {"eV": 0.02, "percent_on_the_guest": 7}}, "-1": {"no_atom_moved_in_this_functional": true, "nearest_atoms_Å": {"Se": [2.6, 2.6, 2.61, 2.62, 2.62, 2.62]}, "guest_off_its_site_Å": 0.01, "largest_move_of_a_host_atom_Å": 0.1, "the_cell's_moment_μB": 1, "moment_on_the_guest_μB": 0.07, "highest_filled_orbital": {"eV": 0.08, "percent_on_the_guest": 7}, "lowest_empty_orbital": {"eV": 0.27, "percent_on_the_guest": 8}}, "-2": {"no_atom_moved_in_this_functional": true, "nearest_atoms_Å": {"Se": [2.6, 2.6, 2.62, 2.62, 2.62, 2.62]}, "guest_off_its_site_Å": 0.0, "largest_move_of_a_host_atom_Å": 0.09, "the_cell's_moment_μB": 0, "highest_filled_orbital": {"eV": 0.4, "percent_on_the_guest": 8}, "lowest_empty_orbital": {"eV": 1.23, "percent_on_the_guest": 0}}}}, "HSE06": {"moments_and_shares": "Hirshfeld's and Voronoi's, in our DFT code", "nearest_atoms_of_the_replaced_atom_Å": {"Se": [2.51, 2.51, 2.51, 2.51, 2.52, 2.52]}, "by_charge": {"0": {"nearest_atoms_Å": {"Se": [2.59, 2.59, 2.61, 2.61, 2.62, 2.62]}, "guest_off_its_site_Å": 0.02, "largest_move_of_a_host_atom_Å": 0.11, "the_cell's_moment_μB": 0, "highest_filled_orbital": {"eV": -0.29, "percent_on_the_guest": 3}, "lowest_empty_orbital": {"eV": 0.36, "percent_on_the_guest": 9}}, "-1": {"nearest_atoms_Å": {"Se": [2.6, 2.6, 2.61, 2.61, 2.63, 2.63]}, "guest_off_its_site_Å": 0.04, "largest_move_of_a_host_atom_Å": 0.12, "the_cell's_moment_μB": 1, "moment_on_the_guest_μB": 0.09, "highest_filled_orbital": {"eV": 0.06, "percent_on_the_guest": 7}, "lowest_empty_orbital": {"eV": 0.71, "percent_on_the_guest": 9}}, "-2": {"nearest_atoms_Å": {"Se": [2.6, 2.6, 2.61, 2.61, 2.61, 2.61]}, "guest_off_its_site_Å": 0.0, "largest_move_of_a_host_atom_Å": 0.09, "the_cell's_moment_μB": 0, "highest_filled_orbital": {"eV": 0.42, "percent_on_the_guest": 8}, "lowest_empty_orbital": {"eV": 1.59, "percent_on_the_guest": 0}}}}, "DD-RSH-CAM": {"moments_and_shares": "Hirshfeld's and Voronoi's, in our DFT code", "nearest_atoms_of_the_replaced_atom_Å": {"Se": [2.51, 2.51, 2.52, 2.52, 2.52, 2.52]}, "by_charge": {"0": {"nearest_atoms_Å": {"Se": [2.6, 2.6, 2.61, 2.61, 2.63, 2.63]}, "guest_off_its_site_Å": 0.02, "largest_move_of_a_host_atom_Å": 0.11, "the_cell's_moment_μB": 0, "highest_filled_orbital": {"eV": -0.26, "percent_on_the_guest": 3}, "lowest_empty_orbital": {"eV": 0.38, "percent_on_the_guest": 9}}, "-1": {"nearest_atoms_Å": {"Se": [2.6, 2.6, 2.61, 2.61, 2.62, 2.63]}, "guest_off_its_site_Å": 0.02, "largest_move_of_a_host_atom_Å": 0.12, "the_cell's_moment_μB": 1, "moment_on_the_guest_μB": 0.08, "highest_filled_orbital": {"eV": 0.06, "percent_on_the_guest": 7}, "lowest_empty_orbital": {"eV": 0.63, "percent_on_the_guest": 9}}, "-2": {"nearest_atoms_Å": {"Se": [2.6, 2.6, 2.61, 2.62, 2.62, 2.62]}, "guest_off_its_site_Å": 0.0, "largest_move_of_a_host_atom_Å": 0.1, "the_cell's_moment_μB": 0, "highest_filled_orbital": {"eV": 0.41, "percent_on_the_guest": 8}, "lowest_empty_orbital": {"eV": 1.58, "percent_on_the_guest": 0}}}}}, "structure": {"host": {"relaxed_in": "r²SCAN+rVV10", "relaxed_by": "our DFT code", "cell": {"a": 3.305, "c": 13.093}, "sites": [["Mo", "2c", "1/3", "2/3", 0.25], ["Se", "4f", "1/3", "2/3", 0.6234]], "starting_structure": "a calculated one from the Materials Project"}, "defect_in_r²SCAN+rVV10": {"supercell_vectors_Å": [[9.916, 0.0, 0.0], [4.958, 8.588, 0.0], [0.0, 0.0, 13.093]], "the_16_nearest_atoms_from_the_guest_by_charge_Å": {"0, not settled": [["Se", -1.7, -0.98, 1.69], ["Se", -1.71, -0.98, -1.69], ["Se", 1.74, -0.99, 1.68], ["Se", 1.75, -0.99, -1.68], ["Se", 0.02, 2.01, 1.68], ["Se", 0.02, 2.01, -1.68], ["Mo", -3.32, 0.0, 0.0], ["Mo", -1.67, -2.88, 0.0], ["Mo", 3.35, 0.0, 0.0], ["Mo", -1.64, 2.92, 0.0], ["Mo", 1.67, 2.9, 0.0], ["Mo", 1.71, -2.88, 0.0], ["Se", 0.02, -3.79, -1.64], ["Se", 0.02, -3.79, 1.64], ["Se", -3.28, 1.92, 1.65], ["Se", -3.28, 1.92, -1.64]], "-1": [["Se", -1.71, -0.98, 1.69], ["Se", -1.71, -0.98, -1.7], ["Se", 1.73, -0.98, -1.69], ["Se", 1.74, -0.98, 1.69], ["Se", 0.01, 2.0, 1.69], ["Se", 0.01, 2.0, -1.69], ["Mo", -1.67, -2.88, 0.0], ["Mo", -3.33, 0.0, 0.0], ["Mo", 1.69, -2.87, 0.0], ["Mo", 3.34, 0.0, 0.0], ["Mo", -1.65, 2.92, 0.0], ["Mo", 1.66, 2.91, 0.0], ["Se", 0.02, -3.8, 1.64], ["Se", 0.01, -3.79, -1.65], ["Se", -3.29, 1.92, 1.64], ["Se", -3.28, 1.92, -1.65]], "-2": [["Se", -1.71, -0.98, 1.7], ["Se", -1.71, -0.98, -1.7], ["Se", 1.73, -0.99, 1.7], ["Se", 1.72, -0.99, -1.7], ["Se", 0.0, 1.99, 1.7], ["Se", 0.0, 1.99, -1.71], ["Mo", 1.68, -2.88, 0.0], ["Mo", -1.65, 2.89, 0.0], ["Mo", -1.68, -2.88, 0.0], ["Mo", -3.34, -0.01, 0.0], ["Mo", 1.65, 2.91, 0.0], ["Mo", 3.34, -0.02, 0.0], ["Se", 0.01, -3.81, -1.64], ["Se", 0.01, -3.81, 1.65], ["Se", -3.29, 1.91, 1.64], ["Se", -3.3, 1.91, -1.65]]}}}, "notes": {"on all the methods": ["Charges from +2 to −2 were calculated, in a supercell of 54 atoms whose images lie 9.9 Å apart. There, at one mean-value k-point, away from Γ, VASP relaxed 36 defect structures with PBEsol, and then, with r²SCAN+rVV10, the best at each charge that the defect held. A relaxation stops, often at its first step in the second functional, once it is predicted to gain under 4 meV more in the first or 8 meV in the second (16 after its first step), and that gain is counted. One that runs out of steps may have up to 50 meV left. The size correction (after Kumagai and Oba) uses a static permittivity of 6.8 to 16.4 by axis. That correction takes the crystal as uniform, and served for the search's comparisons of sites, structures and spins in PBEsol and r²SCAN+rVV10, and for relaxation energies. For the formation energies and levels it was then replaced, in each functional and supercell, by a like correction for a Gaussian charge in a stack of dielectric slabs, one for each layer, with 0.6 Å of vacuum between them and the same overall permittivities. That includes a dipole across the nearest gap between layers, whose size was matched to the far atoms' potentials. None of the tests against measurements used the slabs. Of the structures in PBEsol, 16 began from random distortions, at charges of +1, 0, −1 and −2. Where PBEsol left other forms near the best there, the lowest few were relaxed in r²SCAN+rVV10 too. That stage found no clearly lower state that is counted.", "An electron that might trap itself beside it wasn't sought.", "Only the nearest neighbours are listed, so longer bonds may be left out.", "Every value leaves out spin–orbit coupling, which in r²SCAN+rVV10 hardly changes the host's gap. It is strong in the 5d shell of Hf, so any level or spin that involves that shell is less sure.", "The host was relaxed with its symmetry kept. On a coarser k-mesh that both codes took, VASP's gap with the supercell's PAW files differs from our DFT code's in HSE06 by −0.001 eV (−0.1%), and in DD-RSH-CAM by +0.014 eV (+1.0%).", "DD-RSH-CAM's share of exact exchange comes from the electronic permittivity in r²SCAN, and wasn't made self-consistent. Fitted to the screening in the random-phase approximation on r²SCAN's bands, its inverse range is 1.35 Å⁻¹.", "The search can still miss a lower structure. In 91 settled defects of a random sample, twelve further random starting structures at each charge that they held lowered the least energy at some Fermi level by over 0.1 eV in 11, in r²SCAN's first supercell. The median of those falls was 0.4 eV (17% of the gap), and the largest 1.9 eV. Counting unstable charges too, 27 of 424 states fell by over 0.1 eV. This record's values include no such further random structures.", "To scale any error here, 0.1 eV is 7.2% of this crystal's gap in HSE06. The tests and other runs of ours that the methods' notes cite mostly used earlier builds of the programs."], "on r²SCAN+rVV10": ["Aligned by the mean electrostatic potential, HSE06's valence-band top lies 0.24 eV below r²SCAN+rVV10's, and its conduction-band bottom 0.18 eV above r²SCAN+rVV10's, whose gap is 0.98 eV with the supercell's settings. Unless it is said below, a deep level stays put while those edges move, so its depth changes by that edge's shift.", "With r²SCAN+rVV10, VASP also relaxed the states that are stable or nearly so in a larger supercell, of 114 atoms whose images lie 14.4 Å apart, and corrected them likewise. That changed their energies by −0.05 eV at +1, −0.13 eV at 0, −0.09 eV at −1 and −0.08 eV at −2. In that cell they and the perfect crystal were last relaxed with four k-points in place of one, which by itself changed their energies by up to 0.01 eV, except that a state with a trapped or a widely spread carrier kept one, and takes that change from a state without it. The results include those changes, while the structures and the relaxation that follows a capture are the first cell's. Any other charge takes the change of the nearest one that was repeated. Counting from the valence-band top, the first cell alone gave (0/−1) at 0.26 eV; (−1/−2) at 0.61 eV.", "No positive state was found to be stable in the gap (though the crossing (+1/0) lies only 0.43 eV inside the valence band).", "At a charge of 0, it has 6 Se at 2.59 to 2.62 Å, where Mo had 6 Se at 2.53 Å. At a charge of −1, with one unpaired electron and 81% of the atoms' spin on six Mo and one Hf, it has 6 Se at 2.61 Å, where Mo had 6 Se at 2.53 Å. At a charge of −2, it has 6 Se at 2.61 Å, where Mo had 6 Se at 2.53 Å.", "At a charge of −1 the defect can capture an electron from the conduction-band bottom, which frees 0.77 eV. The atoms then move, by 0.7 amu^½ Å in mass-weighted distance, and give 0.02 eV to phonons, so the emission peaks at 0.75 eV. They relax too little within the cell for the phonons' energy to be told from noise, but by a classical estimate the band is 0.08 eV wide at half its height at 300 K. As it came, that energy is 25 meV, for a Huang–Rhys factor of 0.8, which is only for information. The two states' parabolas cross 6.7 eV up, which is the classical barrier to capture without light. Any error in HSE06's gap passes into these energies. This isn't the light of a transition within Hf's own d or f shells, which wasn't calculated. With so little relaxation the barrier can't be told from noise either. In our tests of an earlier version of this method in GaN, emission peaks were 0.15 to 0.9 eV too low, or 4 to 26% of its gap.", "Each layer's mean position in its plane was held, since in a supercell one defect can make whole layers slide, as it couldn't in a large crystal. Where Hf has a partly filled d or f shell, its levels are less sure, since r²SCAN misplaces such a shell. The spin isn't settled, since in the first supercell, with two unpaired electrons the charge of 0 lies only about 0.03 eV higher than with none. No sure result came of the search for a distortion that traps a hole at a charge of 0, so a lower state at a charge of +1 may have been missed.", "With the Fermi level at the valence-band top, the formation energy is 3.12 eV at a charge of +2. By these runs that charge is never stable, and in a larger cell the defect may not keep it.", "With the Fermi level less than 0.12 eV below the conduction-band bottom its energy is below zero, so it would form until it had pushed the Fermi level back.", "At a charge of +1, where it isn't stable, the last carriers may be the band's own, which only so small a cell holds near the defect.", "The chemical potentials rest on energies at 0 K in r²SCAN+rVV10, by our DFT code, of the elements, the host and any competing phases, each relaxed within its symmetry and searched for lower magnetic states in small cells. Those phases were picked from lists of known and predicted crystals by earlier calculations and learned potentials' estimates, so one may have been missed. Unmeasured cells that seem to be only the host with a little of the guest weren't counted.", "The formation energy depends only on the difference between the two chemical potentials, and other pairs may give the same."], "on HSE06": ["Our DFT code then relaxed the perfect cell and six of the defect's structures in HSE06, on the same lattice but without dispersion forces. The perfect cell's atoms moved by up to 0.02 Å, which gained 0.16 eV, and the defect's structures were given the same moves beforehand. The valence-band top and the gap of 1.41 eV are HSE06's by our DFT code for the crystal's own cell, whose atoms were relaxed likewise, but on a k-mesh and with its symmetry kept. That widened the gap by 0.02 eV.", "At each structure's end our DFT code searched for a lower electronic state, with the net spin free. The atoms were held in that search, so it can miss a state that is lower only once they have moved. At a charge of +2 it found a state 0.11 eV lower, with a net moment of 0.0 μB, which isn't counted, since the host's atoms take moments in it. At a charge of 0 the state that counts is that search's, with opposed moments and no net spin, and lies 0.07 eV below the state with no net spin from which the search began, which is part of its gain on relaxing.", "With r²SCAN+rVV10, VASP also relaxed the states that are stable or nearly so in a larger supercell, of 114 atoms whose images lie 14.4 Å apart, and corrected them likewise. That changed their energies by −0.05 eV at +1, −0.13 eV at 0, −0.09 eV at −1 and −0.08 eV at −2. In that cell they and the perfect crystal were last relaxed with four k-points in place of one, which by itself changed their energies by up to 0.01 eV, except that a state with a trapped or a widely spread carrier kept one, and takes that change from a state without it. HSE06 wasn't run in that cell, and its energies at those charges are given the same changes. Any other charge takes the change of the nearest one that was repeated.", "As the Fermi level rises through the gap, the defect's charge goes from 0 to −1, then −2. (0/−1) lies 0.20 eV above the valence-band top and 1.21 eV below the conduction-band bottom. (−1/−2) lies 0.52 eV above the valence-band top and 0.89 eV below the conduction-band bottom. No positive state was found to be stable in the gap (though the crossing (+1/0) lies only 0.29 eV inside the valence band).", "Counting from the valence-band top, the study from r²SCAN+rVV10's energies, in HSE06's gap of 1.39 eV on r²SCAN's structure, has (0/−1) at 0.30 eV; (−1/−2) at 0.62 eV.", "At a charge of 0, it has 6 Se at 2.59 to 2.62 Å, where Mo had 6 Se at 2.51 Å. At a charge of −1, with one unpaired electron and 59% of the atoms' spin on two Mo, it has 6 Se at 2.60 to 2.63 Å, where Mo had 6 Se at 2.51 Å. At a charge of −2, it has 6 Se at 2.61 Å, where Mo had 6 Se at 2.51 Å.", "The defect's own relaxation in HSE06 gained 0.02 eV at +2, 0.02 eV at +1, 0.08 eV at 0, 0.03 eV at −1 and 0.00 eV at −2.", "At a charge of −1 the defect can capture an electron from the conduction-band bottom, which frees 0.89 eV. The atoms then move, by 1.1 amu^½ Å in mass-weighted distance, and give 0.04 eV to phonons, so the emission peaks at 0.85 eV. They relax too little within the cell for the phonons' energy to be told from noise, but by a classical estimate the band is 0.11 eV wide at half its height at 300 K. As it came, that energy is 24 meV, for a Huang–Rhys factor of 1.8, which is only for information. The two states' parabolas cross 4.1 eV up, which is the classical barrier to capture without light. Any error in HSE06's gap passes into these energies. This isn't the light of a transition within Hf's own d or f shells, which wasn't calculated. With so little relaxation the barrier can't be told from noise either. This hybrid's light, as it's calculated here, wasn't checked against measurement.", "Each layer's mean position in its plane was held, since in a supercell one defect can make whole layers slide, as it couldn't in a large crystal. Where Hf has a partly filled d or f shell, its levels are less sure, since its starting structures and spins come from semilocal functionals, and a hybrid too can misplace such a shell. No sure result came of the search for a distortion that traps a hole at a charge of 0, so a lower state at a charge of +1 may have been missed."], "on DD-RSH-CAM": ["Our DFT code then relaxed the perfect cell and six of the defect's structures in DD-RSH-CAM, on the same lattice but without dispersion forces. The perfect cell's atoms moved by up to 0.02 Å, which gained 0.14 eV, and the defect's structures were given the same moves beforehand. The valence-band top and the gap of 1.38 eV are DD-RSH-CAM's by our DFT code for the crystal's own cell, whose atoms were relaxed likewise, but on a k-mesh and with its symmetry kept. That widened the gap by 0.02 eV. DD-RSH-CAM's share of exact exchange falls from 100% at short range to 8% at long range, which is the inverse of the crystal's electronic permittivity, and is half way between at 0.4 Å. Where a band edge is made of d levels whose shell isn't full, DD-RSH-CAM's gap can be far too wide: by 1 to 3 eV in the monoxides from MnO to NiO (Liu et al., 2020, J. Phys.: Condens. Matter 32, 015502). In our tests it is 0.7 eV too wide in TiO₂, whose shell is empty, and in LiCoO₂, whose cobalt has no moment, it is 6.5 eV where HSE06 gives 4.2.", "At each structure's end our DFT code searched for a lower electronic state, with the net spin free. The atoms were held in that search, so it can miss a state that is lower only once they have moved. At a charge of +2 it found a state 0.07 eV lower, with a net moment of 0.0 μB, which isn't counted, since the host's atoms take moments in it. At a charge of 0 the state that counts is that search's, with opposed moments and no net spin, and lies 0.06 eV below the state with no net spin from which the search began, which is part of its gain on relaxing.", "With r²SCAN+rVV10, VASP also relaxed the states that are stable or nearly so in a larger supercell, of 114 atoms whose images lie 14.4 Å apart, and corrected them likewise. That changed their energies by −0.05 eV at +1, −0.13 eV at 0, −0.09 eV at −1 and −0.08 eV at −2. In that cell they and the perfect crystal were last relaxed with four k-points in place of one, which by itself changed their energies by up to 0.01 eV, except that a state with a trapped or a widely spread carrier kept one, and takes that change from a state without it. DD-RSH-CAM wasn't run in that cell, and its energies at those charges are given the same changes. Any other charge takes the change of the nearest one that was repeated.", "As the Fermi level rises through the gap, the defect's charge goes from 0 to −1, then −2. (0/−1) lies 0.24 eV above the valence-band top and 1.15 eV below the conduction-band bottom. (−1/−2) lies 0.52 eV above the valence-band top and 0.86 eV below the conduction-band bottom. No positive state was found to be stable in the gap (though the crossing (+1/0) lies only 0.26 eV inside the valence band).", "Counting from the valence-band top, the study from r²SCAN+rVV10's energies, in HSE06's gap of 1.4 eV, has (0/−1) at 0.30 eV; (−1/−2) at 0.62 eV. That puts (0/−1) 1.10 eV and (−1/−2) 0.77 eV below HSE06's conduction-band bottom.", "At a charge of 0, it has 6 Se at 2.60 to 2.63 Å, where Mo had 6 Se at 2.51 Å. At a charge of −1, with one unpaired electron and 47% of the atoms' spin on three Mo, it has 6 Se at 2.61 Å, where Mo had 6 Se at 2.51 Å. At a charge of −2, it has 6 Se at 2.61 Å, where Mo had 6 Se at 2.51 Å.", "The defect's own relaxation in DD-RSH-CAM gained 0.02 eV at +2, 0.02 eV at +1, 0.07 eV at 0, 0.01 eV at −1 and 0.01 eV at −2.", "At a charge of −1 the defect can capture an electron from the conduction-band bottom, which frees 0.86 eV. The atoms then move, by 0.7 amu^½ Å in mass-weighted distance, and give 0.02 eV to phonons, so the emission peaks at 0.84 eV. They relax too little within the cell for the phonons' energy to be told from noise, but by a classical estimate the band is 0.07 eV wide at half its height at 300 K. As it came, that energy is 25 meV, for a Huang–Rhys factor of 0.7, which is only for information. The two states' parabolas cross 10.7 eV up, which is the classical barrier to capture without light. Any error in DD-RSH-CAM's gap passes into these energies. This isn't the light of a transition within Hf's own d or f shells, which wasn't calculated. With so little relaxation the barrier can't be told from noise either. This hybrid's light, as it's calculated here, wasn't checked against measurement.", "Each layer's mean position in its plane was held, since in a supercell one defect can make whole layers slide, as it couldn't in a large crystal. Where Hf has a partly filled d or f shell, its levels are less sure, since its starting structures and spins come from semilocal functionals, and a hybrid too can misplace such a shell. No sure result came of the search for a distortion that traps a hole at a charge of 0, so a lower state at a charge of +1 may have been missed."]}, "run_times": ["HSE06 single point, with a search for lower states, in our DFT code, 2 runs (54 atoms): 108 to 351 s each on 8 vCPUs (AMD EPYC).", "HSE06 relaxation, with a search for lower states, in our DFT code, 7 runs (54 atoms): 194 to 5,428 s each on 8 vCPUs (AMD EPYC, Intel Xeon).", "HSE06 band edges of the host in our DFT code (6 atoms): 7 s on 16 vCPUs (AMD EPYC).", "HSE06 relaxation of the host's own cell in our DFT code (6 atoms): 10 s on 8 vCPUs (AMD EPYC).", "HSE06 band edges of the host in our DFT code (6 atoms): 25 s on 8 vCPUs (Intel Xeon).", "DD-RSH-CAM single point, with a search for lower states, in our DFT code, 2 runs (54 atoms): 279 to 367 s each on 8 vCPUs (AMD EPYC, Intel Xeon).", "DD-RSH-CAM relaxation, with a search for lower states, in our DFT code, 7 runs (54 atoms): 278 to 8,312 s each on 8 vCPUs (AMD EPYC, Intel Xeon).", "DD-RSH-CAM band edges of the host in our DFT code (6 atoms): 7 s on 16 vCPUs (AMD EPYC).", "DD-RSH-CAM relaxation of the host's own cell in our DFT code (6 atoms): 13 s on 8 vCPUs (AMD EPYC).", "DD-RSH-CAM band edges of the host in our DFT code (6 atoms): 30 s on 8 vCPUs (Intel Xeon).", "HSE06 single point of a reference in our DFT code, 2 runs (1 to 2 atoms): 11 to 21 s each on 8 vCPUs (AMD EPYC).", "r²SCAN+rVV10 single point, with a search for lower states, in our DFT code, 4 runs (54 atoms): 124 to 537 s each on 8 vCPUs (AMD EPYC, Intel Xeon).", "r²SCAN+rVV10 single point of a reference in our DFT code, 2 runs (1 to 2 atoms): 4 to 7 s each on 8 vCPUs (AMD EPYC).", "G₀W₀ of the host in our DFT code (6 atoms): 16 s on 16 vCPUs (AMD EPYC).", "G₀W₀ of a doped supercell in our DFT code, 2 runs (54 atoms): 68 to 99 s each on 16 vCPUs (AMD EPYC)."]}